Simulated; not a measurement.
{"formula": "CaIr4B4", "space_group": "P4_2/n", "property": "orbital make-up of the electronic states", "method": {"name": "r²SCAN, with Löwdin's projections of the states", "program": "our DFT code", "known_error": "In our tests on 61 crystals, our DFT code and VASP agreed within 0.05 eV on a centre and 1 point on a share nine times in ten, but another choice of orbitals often changes a share by 10 to 60% of itself, and typically moves a centre by 0.1 eV, or by 0.3 for an early metal's d and 0.7 for a metal's p."}, "notes": ["Our DFT code projects the states on free atoms' orbitals, made orthogonal by Löwdin's method, and our own script averages over energy, so counts and shares are approximate.", "A shell's centre is the mean energy of the middle 80% of its filled states, over all its element's atoms, and its marks are the means around their 10% and 90% points. Its count includes its share of the bonds, so a formally empty shell has one too.", "Energies are from the Fermi level, and states are counted down to −12 eV, or −17 for B 2p. A shell may have gaps between its marks, so its centre is a mean and needn't be a level. Weight in a distant band can pull a mark far out, and the centre too.", "Densities of states are of both spins, and are converged to about 5%, except beside narrow peaks and in dips. Those at the Fermi level are averaged over about 0.1 eV, so beside a steep edge they take in its tail.", "The rest of the states lies in shells that aren't named, such as most elements' outer s, or in no orbital, as between the atoms. Most metals' empty p shells aren't projected on, so their neighbours' counts and shares take in part of that weight.", "The empty d shell of Ca is projected on for the shares, and not for the counts.", "The d shell of Ca is wide enough to take in part of the neighbours' states, so its weight at the Fermi level can be too high.", "These states are calculated without spin–orbit coupling, which would split Ir 5d."], "structure": {"origin_choice": 2, "cell": {"a": 7.592, "c": 3.968}, "sites": [["Ca", "2a", 0.25, 0.25, 0.25], ["Ir", "8g", 0.0957, 0.6381, 0.1412], ["B", "8g", 0.0282, 0.9069, 0.1408]], "relaxed_in": "r²SCAN", "starting_structure": "a calculated one from the Alexandria database"}, "values": {"filled_shells": {"Ir 5d": {"electrons_per_atom": 7.9, "centre_eV": -4.04, "lower_mark_eV": -7.3, "upper_mark_eV": -1.3}, "B 2p": {"electrons_per_atom": 2.6, "centre_eV": -5.29, "lower_mark_eV": -8.8, "upper_mark_eV": -1.9}}, "states_at_the_fermi_level_per_eV_per_atom": 0.51, "mean_states_per_eV_per_atom_in_ranges_from_the_fermi_level": {"−1.5 to 0 eV": 0.41, "−0.3 to 0 eV": 0.43, "0 to 0.3 eV": 0.31, "0 to 1.5 eV": 0.28}, "shares_at_the_fermi_level_percent": {"Ir 5d": 68, "B 2p": 17, "Ca 3d": 6, "the rest": 10}, "states_at_the_fermi_level_per_eV_per_atom_of_its_element": {"Ca 3d": 0.26, "Ir 5d": 0.77, "B 2p": 0.19}}, "ground_state": {"method": "r²SCAN", "program": "our DFT code", "energy_above_hull_meV_per_atom": 0, "magnetic_order": "none"}, "notes_on_the_results": {"notes": ["Within 1.5 eV of the Fermi level the density of states, per eV and atom and averaged over about 0.1 eV, is highest (0.73) at −1.35 eV. Within 1.5 eV of the Fermi level it is lowest (0.15) at +0.50 eV."]}, "run_times": {"this_property": ["Our DFT code, r²SCAN single point with density of states, 2 runs (18 atoms, 225 k-points, 1,377-point k-mesh for the density of states): 34 to 39 s each on 16 vCPUs (AMD EPYC).", "Of these, the runs added for the analysis of the shells (methods run: r²SCAN) used 9.1 vCPU-minutes.", "Of these, the runs added for the analysis of the Fermi level (methods run: r²SCAN) used 10 vCPU-minutes.", "A calculation may also rest on runs that weren't added for it."]}}